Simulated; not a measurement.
{"formula": "La3PdAu3", "space_group": "Imm2", "property": "Mössbauer parameters", "of": {"nucleus": "197Au"}, "method": {"name": "r²SCAN", "program": "dft", "known_error": "Those of linear gold(I) were 11 to 38% too small, and those of square-planar gold(III) up to 1.9 mm/s off, most of all where the measured one is near zero."}, "notes": ["Spin–orbit coupling is left out, which can move the gradients at and beside Au. In our tests it moved some heavy elements' by next to nothing, and Bi's in Bi₂Se₃ by over half.", "Where the asymmetry is near 1, the signs and Vzz's axis say little.", "The line was fitted to shifts from −1.47 to +2.45 mm/s, so one outside that range may be further off."], "values": {"sites": {"Au1": {"isomer_shift_mm_per_s": null, "quadrupole_splitting_mm_per_s": 3.35, "Vzz_1e21_V_per_m2": 28.7, "asymmetry": 0.79, "Vzz_axis": "along a"}, "Au2": {"isomer_shift_mm_per_s": null, "quadrupole_splitting_mm_per_s": 3.47, "Vzz_1e21_V_per_m2": 28.6, "asymmetry": 0.96, "Vzz_axis": "along a"}, "Au3": {"isomer_shift_mm_per_s": null, "quadrupole_splitting_mm_per_s": 2.85, "Vzz_1e21_V_per_m2": 26.6, "asymmetry": 0.24, "Vzz_axis": "along a"}}}, "structure": {"cell": {"a": 4.005, "b": 4.579, "c": 20.016}, "sites": [["La", "2a", 0, 0, 0], ["La", "2a", 0, 0, 0.3606], ["La", "2b", 0, 0.5, 0.175], ["Pd", "2b", 0, 0.5, 0.609], ["Au", "2a", 0, 0, 0.526], ["Au", "2a", 0, 0, 0.8336], ["Au", "2b", 0, 0.5, 0.7424]], "relaxed_in": "r²SCAN", "starting_structure": "a calculated one from the Alexandria database"}, "ground_state": {"method": "r²SCAN", "program": "dft", "energy_above_hull_meV_per_atom": 12, "magnetic_order": "none"}, "notes_on_the_results": {"notes": ["The parameters are for atoms at rest. Velocities are for the γ ray of 77.3 keV. The splitting has the sign of eQVzz, for the ground level's tabulated quadrupole moment Q of +547 mb (Stone, IAEA, INDC(NDS)-0833, 2021). A site's number counts its element's sites in the structure's order.", "At Au1 the isomer shift comes out as +7.09 mm/s.", "At Au2 the isomer shift comes out as +6.92 mm/s.", "At Au3 the isomer shift comes out as +6.24 mm/s.", "By Löwdin's projections in the DFT code, Au1's d orbitals hold 9.58 electrons, and dxy + dx²−y² − (dxz + dyz)/2 − dz² is −0.01, with z along the axis of Vzz; Au2's d orbitals hold 9.59 electrons, and dxy + dx²−y² − (dxz + dyz)/2 − dz² is −0.01, with z along the axis of Vzz; Au3's d orbitals hold 9.62 electrons, and dxy + dx²−y² − (dxz + dyz)/2 − dz² is 0.00, with z along the axis of Vzz. These counts move charge from anions to cations, so they compare only between sites with like neighbours, and to about 0.03 electron. A positive imbalance makes Vzz more positive, but uneven p orbitals, which aren't counted, often outweigh it.", "The isomer shift is against a source in Pt, from the density at the nucleus by a straight line that is fitted to the measured shifts of 12 sites. It misses those by nearly a fifth of their range, so the shift isn't given as a value."]}, "run_times": {"this_property": ["r²SCAN single point with electric field gradients (7 atoms, 2,160 k-points): 72 s on 16 vCPUs (Intel Xeon).", "r²SCAN single point with electric field gradients on a coarser k-mesh as a check (7 atoms, 1,024 k-points): 2.1 min on 4 vCPUs (Intel Xeon).", "r²SCAN single point (7 atoms, 480 k-points): 48 s on 4 vCPUs (AMD EPYC).", "Together these used 31 vCPU-minutes."]}}